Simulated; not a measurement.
{"formula": "Sc2V2Ge2N", "space_group": "I4/mmm", "property": "Bader charges", "method": {"name": "r²SCAN, with Bader's analysis of the density", "program": "our DFT code", "known_error": "In our tests on over 100 crystals, our DFT code's and VASP's mean charges of an element differed by 0.01 e in the median, and by about 0.3 e at most, in perchlorates, where our DFT code's match a calculation with all the electrons."}, "notes": ["A Bader charge is not an oxidation state: in a salt it's usually smaller, and in an alloy it also counts how the atoms share the space.", "Our own script averages the atoms' charges, and gives any maximum of the density on a bond between two like atoms of a non-metal or metalloid to those atoms.", "Electrons between the atoms, as in an electride, count as an atom's unless the density has a maximum there.", "The remaining notes are on the crystal's structure and ground state.", "r²SCAN can give a metal moments that are too large, or that the real one lacks, and can choose the wrong order."], "caution": "The crystal's structure or ground state is in some doubt; see the notes after the results.", "structure": {"cell": {"a": 3.984, "c": 13.903}, "sites": [["Sc", "4e", 0, 0, 0.1603], ["V", "4c", 0, 0.5, 0], ["Ge", "4e", 0, 0, 0.3648], ["N", "2a", 0, 0, 0]], "relaxed_in": "r²SCAN", "starting_structure": "a calculated one from the Alexandria database"}, "values": {"mean_charges_e": {"Sc": 1.57, "V": 1.1, "Ge": -1.76, "N": -1.83}, "mean_basin_volumes_Å3": {"Sc": 11.4, "V": 10.5, "Ge": 27.9, "N": 10.6}}, "ground_state": {"method": "r²SCAN", "program": "our DFT code", "energy_above_hull_meV_per_atom": 50, "magnetic_order": "antiferromagnetic"}, "notes_on_the_results": {"notes": ["The remaining notes are on the crystal's structure and ground state.", "In its magnetic order, a distortion strains the crystal by up to 0.7%, which is averaged out in the structure that is given."]}, "run_times": {"this_property": ["Our DFT code, r²SCAN single point with Bader charges (14 atoms, 400 k-points, spin-polarised): 73 s on 16 vCPUs (AMD EPYC)."]}}